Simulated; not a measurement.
{"formula": "GaVMo3S8", "space_group": "R3m", "property": "magnetic ground state among collinear orders", "method": {"name": "r²SCAN", "program": "dft", "known_error": "On insulators without a U in our tests, it told rightly whether a magnet has a net moment or is an antiferromagnet in 124 of 135, missed measured ordered moments by 0.4 μB on average, and gave an order to 9 of 22 that really have none. Its competing phases and elements may have used one too. Put on one zero, their energies agreed within 0.13 meV per atom in nine of ten, but about one magnetic run in fifty ended in another state."}, "notes": ["The moments are spins alone, and a site's is that within a sphere whose radius is about 0.4 of its atom's shortest bond.", "A label such as S3 counts that element's sites, in the structure's order."], "caution": "Some of these results are doubtful; see the notes after them.", "structure": {"cell": {"a": 6.852, "c": 17.199}, "sites": [["Ga", "3a", 0, 0, 0], ["V", "3a", 0, 0, 0.3902], ["Mo", "9b", 0.1999, 0.8001, 0.2001], ["S", "3a", 0, 0, 0.1337], ["S", "3a", 0, 0, 0.6328], ["S", "9b", 0.1731, 0.8269, 0.4506], ["S", "9b", 0.1797, 0.8203, 0.9525]], "relaxed_in": "r²SCAN", "starting_structure": "a calculated one from the Alexandria database"}, "values": {"magnetic_order": "ferromagnetic", "kind_of_order_is_decided_in_this_method": true, "net_moment_μB_per_formula_unit": 2.0, "magnetisation_T": 0.1, "site_moments_μB": {"V": 1.16, "Mo": 0.18, "S3": -0.03}, "list_of_orders": [{"order": "parallel spins", "energy_meV_per_magnetic_atom": 0}, {"order": "spins opposed in none of the V–V pairs at 6.85 Å and half at 6.97 Å", "energy_meV_per_magnetic_atom": 7.2}, {"order": "spins opposed in none of the V–V pairs at 6.85 Å and all at 6.97 Å", "energy_meV_per_magnetic_atom": 14.7}, {"order": "spins opposed in 2/3 of the V–V pairs at 6.85 Å and 1/3 at 6.97 Å", "energy_meV_per_magnetic_atom": 24}]}, "ground_state": {"method": "r²SCAN", "program": "dft", "energy_above_hull_meV_per_atom": 24}, "notes_on_the_results": {"notes": ["By their coarse meshes of k-points, the list's energies can be several meV off.", "This is the lowest state found from six collinear starts. The list's distances and energies, per V, are from rougher runs with fewer k-points, on the structure relaxed from parallel spins. With the full k-points, and relaxed only where that promised a gain, the best other state of short period lies 14.9 meV per V higher. An order that turns over less often, as with two layers up and two down, lies closer to parallel spins, at +7.3 meV per V with the full k-points, but isn't counted as the best other state. The list leaves out further states, from +29 up.", "Without a U, the gap in r²SCAN of a compound with moments on an open d shell can be several times too narrow."]}}